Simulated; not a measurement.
{"formula": "LaPtSn2", "space_group": "Immm", "property": "plasma frequency and Fermi velocity", "method": {"name": "r²SCAN", "program": "The DFT code and BoltzTraP2 26.3.1", "known_error": "In our tests on 28 metals, its plasma frequencies missed the measured ones by 13% in the median and were mostly too high, most of all in the magnets Fe and FeSn, at 1.7 and 2.6 times the measured."}, "notes": ["BoltzTraP2 interpolated the bands from 639 irreducible k-points. The sums over the Fermi surface are at 300 K, without spin–orbit coupling. The plasma frequency is Drude's, unscreened. All electrons are taken to have one mean free path λ, which isn't calculated. Correlations that make electrons heavier are left out."], "structure": {"cell": {"a": 4.705, "b": 9.524, "c": 17.806}, "sites": [["La", "4g", 0, 0.2395, 0], ["La", "4i", 0, 0, 0.2045], ["Pt", "8l", 0, 0.2517, 0.3504], ["Sn", "4i", 0, 0, 0.4199], ["Sn", "4j", 0.5, 0, 0.0779], ["Sn", "8l", 0, 0.3427, 0.1979]], "relaxed_in": "r²SCAN", "starting_structure": "a calculated one from the Alexandria database"}, "values": {"plasma_frequency_eV": 3.32, "rms_fermi_velocity_1e5_m_per_s": 5.12, "resistivity_times_mean_free_path_1e-16_ohm_m2": 25.2, "lowest_plasma_frequency_eV": 2.37, "highest_plasma_frequency_eV": 3.89, "resistivity_times_mean_free_path_along_best_axis_1e-16_ohm_m2": 18.7, "resistivity_times_mean_free_path_along_worst_axis_1e-16_ohm_m2": 41.1}, "ground_state": {"method": "r²SCAN", "program": "dft", "energy_above_hull_meV_per_atom": 0, "magnetic_order": "none"}, "notes_on_the_results": {"notes": ["The plasma frequency is 3.89 eV along a, 3.50 along c and 2.37 along b, with a root mean square of 3.32. On their own k-mesh, these sums have 0.40 states per eV and atom at the Fermi level.", "The resistivity times λ is 18.7 × 10⁻¹⁶ Ω m² along a, 24.3 along c and 41.1 along b, with a harmonic mean of 25.2."]}, "run_times": {"this_property": ["r²SCAN single point with band energies, 7 runs (16 atoms, 135 k-points): from 18 s (bands at 42 k-points) to 72 s (bands at 320 k-points) on 16 vCPUs (AMD EPYC), summing to 5.7 min.", "BoltzTraP2, band interpolation and Boltzmann transport, 4 runs (16 atoms, 6 bands): from 4 s (42 irreducible k-points) to 5 s (639 irreducible k-points) on 4 vCPUs (AMD EPYC), summing to 18 s.", "Together these used 92 vCPU-minutes."]}}